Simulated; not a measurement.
{"formula": "CsUTe6", "space_group": "Pnma", "property": "electric field gradients and quadrupole couplings", "method": {"name": "r²SCAN+rVV10", "program": "dft", "known_error": "In our tests on 74 crystals, none a known magnet or with a U, 83 quadrupole couplings lay typically 10% from the measured ones, but small ones can be far off, and in four salts with nearly degenerate d orbitals Fe's Mössbauer splittings were mostly 1.6 to 3 times too large."}, "notes": ["The gradients are for atoms at rest. Vzz is the tensor's principal value of largest size. A coupling is the size of eQVzz/h, for the isotope's tabulated quadrupole moment Q (Stone, IAEA, INDC(NDS)-0833, 2021). A site's number counts its element's sites in the structure's order.", "Spin–orbit coupling is left out, which can move the gradients at and beside U and Te. In our tests it moved some heavy elements' by next to nothing, and Bi's in Bi₂Se₃ by over half.", "The gradients are those of the magnetic state, whose order, uneven filling of the orbitals or slight distortion can give a site a gradient or an asymmetry that the structure's symmetry forbids. Where it makes a site's atoms differ, the largest is given. An NQR line leaves out the hyperfine field of that order, which would split it.", "The remaining notes are on the crystal's structure and ground state.", "A partly filled 5f shell has several states in r²SCAN, and a calculation can end in one that is up to 0.1 eV per atom above the lowest, with another gap and another ranking of the magnetic orders. In our tests, r²SCAN's volumes for metals with moments on uranium ran from 4% too small to 7% too large.", "r²SCAN+rVV10 can choose the wrong magnetic order, or give one to a crystal that really has none."], "caution": "Some of these results are doubtful; see the notes after them.", "structure": {"cell": {"a": 31.063, "b": 8.198, "c": 9.278}, "sites": [["Cs", "4c", 0.0381, 0.25, 0.0863], ["Cs", "4c", 0.2938, 0.25, 0.6063], ["U", "4c", 0.1239, 0.25, 0.6219], ["U", "4c", 0.3753, 0.25, 0.1019], ["Te", "4c", 0.028, 0.25, 0.4973], ["Te", "4c", 0.1519, 0.25, 0.9373], ["Te", "4c", 0.1903, 0.25, 0.3629], ["Te", "4c", 0.2804, 0.25, 0.02], ["Te", "4c", 0.4073, 0.25, 0.4306], ["Te", "4c", 0.4504, 0.25, 0.8458], ["Te", "8d", 0.057, 0.5079, 0.7357], ["Te", "8d", 0.1217, 0.0148, 0.347], ["Te", "8d", 0.1922, 0.5009, 0.7421]], "relaxed_in": "r²SCAN+rVV10", "starting_structure": "a calculated one from the Materials Project"}, "values": {"sites": {"Cs1": {"Vzz_1e21_V_per_m2": -4.67, "asymmetry": 0.96, "Vzz_axis": "at 27° to its shortest bond (to Te)", "isotope": "133Cs", "quadrupole_coupling_size_MHz": 0.388, "highest_NQR_line_MHz": 0.075}, "Cs2": {"Vzz_1e21_V_per_m2": 3.34, "asymmetry": 0.97, "Vzz_axis": "along b", "isotope": "133Cs", "quadrupole_coupling_size_MHz": 0.277, "highest_NQR_line_MHz": 0.053}, "U1": {"Vzz_1e21_V_per_m2": null}, "U2": {"Vzz_1e21_V_per_m2": null}, "Te1": {"Vzz_1e21_V_per_m2": 48.3, "asymmetry": 0.14}, "Te2": {"Vzz_1e21_V_per_m2": -35.1, "asymmetry": 0.49}, "Te3": {"Vzz_1e21_V_per_m2": -53.4, "asymmetry": 0.22}, "Te4": {"Vzz_1e21_V_per_m2": -30.6, "asymmetry": 0.42}, "Te5": {"Vzz_1e21_V_per_m2": -45.9, "asymmetry": 0.25}, "Te6": {"Vzz_1e21_V_per_m2": 63.0, "asymmetry": 0.34}, "Te7": {"Vzz_1e21_V_per_m2": 81.4, "asymmetry": 0.08}, "Te8": {"Vzz_1e21_V_per_m2": 75.8, "asymmetry": 0.1}, "Te9": {"Vzz_1e21_V_per_m2": 78.3, "asymmetry": 0.11}}}, "ground_state": {"method": "r²SCAN+rVV10", "program": "dft", "energy_above_hull_meV_per_atom": 0, "magnetic_order": "ferromagnetic", "kind_of_order_is_decided_in_this_method": false}, "notes_on_the_results": {"notes": ["In 10²¹ V/m², Vzz comes out as −7.43 (asymmetry 0.45) at U1 and +14.4 (asymmetry 0.70) at U2. That isn't given as a value, since the f shell may be partly filled, and this calculation can't be relied on for which of its orbitals are filled.", "Where the asymmetry is near 1, Vzz's sign and axis say little.", "The remaining notes are on the crystal's structure and ground state.", "The ground state's moments on uranium are the spins alone, without the orbital moments that spin–orbit coupling brings. The real moments on uranium, and their order, may be quite different, and in many such metals they vanish.", "The magnetic order is undecided, since the lowest states are too close to rank with confidence.", "In r²SCAN+rVV10, a gap as narrow as this crystal's is often half the real one, or less."]}, "run_times": {"this_property": ["r²SCAN+rVV10 single point with electric field gradients (64 atoms, 50 k-points, spin-polarised): 41 min on 32 vCPUs (AMD EPYC).", "r²SCAN+rVV10 single point with electric field gradients (64 atoms, 24 k-points, spin-polarised): 31 min on 16 vCPUs (AMD EPYC).", "Together these used 30 vCPU-hours."]}}